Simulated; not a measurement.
{"formula": "BaMg2(PO4)2", "space_group": "R-3", "property": "Seebeck coefficient against doping and temperature", "of": {"carriers": "electrons"}, "method": {"name": "Boltzmann equation at a constant relaxation time, on r²SCAN's bands with spin–orbit coupling", "program": "The DFT code and BoltzTraP2 26.3.1", "known_error": "In our only tests with gaps over 1 eV in r²SCAN, on three oxides and TiCoSb, whose gaps reach 2.2 eV, it fell short of all 14 measured coefficients, typically by a third."}, "notes": ["BoltzTraP2 interpolated the bands from 114 k-points that symmetry leaves distinct, and misses further points near the edges by about 1 meV.", "Each mass is that of one parabolic band with as many electrons and the same conductivity or Seebeck coefficient.", "The values without an axis are for grains of all orientations side by side.", "While one sign of carrier conducts, the coefficient depends on how the relaxation time changes with energy, and not on its length. The second set of values has scattering in proportion to the density of states, which in doped crystals missed measurements by more, nearly always falling short, and sometimes had the wrong sign.", "The highest power factor is sought among the dopings of 10¹⁷ to 10²¹ per cm³ that give the coefficient the carriers' own sign, and leave the Fermi level within 0.5 eV of the gap.", "Doping only moves the Fermi level in the static crystal's bands, which is crude at 10²¹ per cm³. Phonon drag and polarons are left out, and whether the crystal can be so doped or so heated isn't calculated.", "The remaining notes are on the crystal's structure and ground state.", "The gap in r²SCAN is typically 20 to 30% too narrow, by our tests."], "caution": "Some of these results are doubtful; see the notes after them.", "values": {"net_doping_per_cm3": [1e+18, 1e+19, 1e+20, 1e+21], "seebeck_coefficient_microvolt_per_K": {"300 K": [-389, -199, -61, null], "600 K": [-479, -284, -113, null], "900 K": [-532, -335, -154, null]}, "seebeck_coefficient_with_scattering_by_density_of_states_microvolt_per_K": {"300 K": [-339, -157, -39, null], "600 K": [-430, -237, -78, null], "900 K": [-482, -286, -111, null]}, "seebeck_coefficient_by_axis_microvolt_per_K": {"a": {"300 K": [-389, -199, -61, null], "600 K": [-479, -284, -113, null], "900 K": [-532, -335, -154, null]}, "c": {"300 K": [-389, -199, -61, null], "600 K": [-479, -284, -113, null], "900 K": [-532, -335, -154, null]}}, "conductivity_over_relaxation_time_1e18_per_ohm_m_s": {"300 K": [0.063, 0.62, 6.0, null], "600 K": [0.061, 0.61, 5.9, null], "900 K": [0.059, 0.59, 5.7, null]}, "conductivity_over_relaxation_time_by_axis_1e18_per_ohm_m_s": {"a": {"300 K": [0.062, 0.62, 6.0, null], "600 K": [0.061, 0.61, 5.8, null], "900 K": [0.059, 0.59, 5.7, null]}, "c": {"300 K": [0.063, 0.63, 6.0, null], "600 K": [0.062, 0.61, 5.9, null], "900 K": [0.06, 0.6, 5.8, null]}}, "fermi_level_above_the_conduction_band_bottom_eV": {"300 K": [-0.05, 0.02, 0.17, null], "600 K": [-0.16, -0.03, 0.16, null], "900 K": [-0.29, -0.1, 0.13, null]}, "conductivity_mass_in_electron_masses": {"300 K": [0.45, 0.45, 0.47, null], "600 K": [0.46, 0.46, 0.48, null], "900 K": [0.47, 0.48, 0.49, null]}, "seebeck_mass_in_electron_masses": {"300 K": [0.44, 0.44, 0.45, null], "600 K": [0.45, 0.45, 0.45, null], "900 K": [0.45, 0.45, 0.45, null]}, "highest_power_factor_over_relaxation_time_1e10_W_per_m_K2_s": {"300 K": 2.8, "600 K": 7.6, "900 K": 14}, "doping_at_that_power_factor_per_cm3": {"300 K": 3e+19, "600 K": 7e+19, "900 K": 1e+20}, "seebeck_coefficient_at_that_power_factor_microvolt_per_K": {"300 K": -129, "600 K": -135, "900 K": -136}, "gap_of_these_bands_eV": 6.39}, "structure": {"cell": {"a": 4.85, "c": 23.14}, "sites": [["Ba", "3a", 0, 0, 0], ["Mg", "6c", 0, 0, 0.1704], ["P", "6c", 0, 0, 0.4267], ["O", "6c", 0, 0, 0.3613], ["O", "18f", 0.0117, 0.3087, 0.551]], "relaxed_in": "r²SCAN", "starting_structure": "a calculated one from the Open Quantum Materials Database"}, "ground_state": {"method": "r²SCAN", "program": "dft", "energy_above_hull_meV_per_atom": 0, "magnetic_order": "none"}, "notes_on_the_results": {"notes": ["The bands have a gap of 6.39 eV, against a gap of 6.41 eV without spin–orbit coupling.", "Within 0.3 eV of their bottom, the conduction bands have minima at Γ (one valley).", "A null Seebeck coefficient at one doping is where the Fermi level would lie over 0.5 eV beyond the gap, which wasn't calculated."]}, "run_times": {"this_property": ["r²SCAN+SOC single point with band energies, 3 runs (13 atoms, 64 k-points): from 11 s (bands at 28 k-points) to 16 s (bands at 64 k-points) on 16 vCPUs (AMD EPYC), summing to 43 s.", "BoltzTraP2, band interpolation and Boltzmann transport (13 atoms, 8 bands, 114 irreducible k-points): 5 s on 4 vCPUs (Intel Xeon).", "BoltzTraP2, band interpolation and search for valleys (13 atoms, 8 bands, 114 irreducible k-points): 3 s on 4 vCPUs (AMD EPYC).", "Together these used 12 vCPU-minutes."]}}